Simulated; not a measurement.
{"formula": "La5Ni2Ge5", "space_group": "C2/m", "property": "Bader charges", "method": {"name": "r²SCAN, with Bader's analysis of the density", "program": "our DFT code", "known_error": "In our tests on over 100 crystals, our DFT code's and VASP's mean charges of an element differed by 0.01 e in the median, and by about 0.3 e at most, in perchlorates, where our DFT code's match a calculation with all the electrons."}, "notes": ["Sites are numbered by element in the order of the structure's list, and are given only where an element's atoms differ by 0.05 e or more.", "A Bader charge is not an oxidation state: in a salt it's usually smaller, and in an alloy it also counts how the atoms share the space.", "Our own script averages the atoms' charges, and gives any maximum of the density on a bond between two like atoms of a non-metal or metalloid to those atoms.", "Electrons between the atoms, as in an electride, count as an atom's unless the density has a maximum there."], "values": {"mean_charges_e": {"La": 1.41, "Ni": -0.59, "Ge": -1.17}, "charges_of_unlike_sites_e": {"La1": 1.51, "La2": 1.39, "La3": 1.38, "Ge1": -1.12, "Ge2": -0.94, "Ge3": -1.43}, "mean_basin_volumes_Å3": {"La": 23.3, "Ni": 17.4, "Ge": 27.7}}, "structure": {"cell": {"a": 15.342, "b": 4.184, "c": 11.183, "beta": 126.23}, "sites": [["La", "2a", 0, 0, 0], ["La", "4i", 0.3068, 0, 0.4093], ["La", "4i", 0.3777, 0, 0.1911], ["Ni", "4i", 0.3861, 0, 0.7319], ["Ge", "2c", 0, 0, 0.5], ["Ge", "4i", 0.0704, 0, 0.3255], ["Ge", "4i", 0.3099, 0, 0.8681]], "relaxed_in": "r²SCAN", "starting_structure": "a calculated one from the Alexandria database"}, "ground_state": {"method": "r²SCAN", "program": "our DFT code", "energy_above_hull_meV_per_atom": 86, "magnetic_order": "none"}, "run_times": {"this_property": ["Our DFT code, r²SCAN single point with Bader charges (12 atoms, 375 k-points): 38 s on 16 vCPUs (Intel Xeon)."]}}